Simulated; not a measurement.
{"formula": "Zr4RuRh3", "space_group": "I4/mmm", "property": "plasma frequency and Fermi velocity", "method": {"name": "r²SCAN", "program": "The DFT code and BoltzTraP2 26.3.1", "known_error": "In our tests on 28 metals, its plasma frequencies missed the measured ones by 13% in the median and were mostly too high, most of all in the magnets Fe and FeSn, at 1.7 and 2.6 times the measured."}, "notes": ["BoltzTraP2 interpolated the bands from 918 irreducible k-points. The sums over the Fermi surface are at 300 K, without spin–orbit coupling. The plasma frequency is Drude's, unscreened. All electrons are taken to have one mean free path λ, which isn't calculated. Correlations that make electrons heavier are left out."], "structure": {"cell": {"a": 4.57, "c": 13.46}, "sites": [["Zr", "8g", 0, 0.5, 0.1245], ["Ru", "2a", 0, 0, 0], ["Rh", "2b", 0, 0, 0.5], ["Rh", "4e", 0, 0, 0.2448]], "relaxed_in": "r²SCAN", "starting_structure": "a calculated one from the Alexandria database"}, "values": {"plasma_frequency_eV": 5.23, "rms_fermi_velocity_1e5_m_per_s": 4.84, "resistivity_times_mean_free_path_1e-16_ohm_m2": 9.25, "lowest_plasma_frequency_eV": 5.07, "highest_plasma_frequency_eV": 5.53, "resistivity_times_mean_free_path_along_best_axis_1e-16_ohm_m2": 8.95, "resistivity_times_mean_free_path_along_worst_axis_1e-16_ohm_m2": 9.4}, "ground_state": {"method": "r²SCAN", "program": "dft", "energy_above_hull_meV_per_atom": 66, "magnetic_order": "none"}, "notes_on_the_results": {"notes": ["The plasma frequency is 5.07 eV in the ab plane and 5.53 along c, with a root mean square of 5.23. On their own k-mesh, these sums have 0.79 states per eV and atom at the Fermi level.", "The resistivity times λ is 9.40 × 10⁻¹⁶ Ω m² in the ab plane and 8.95 along c, with a harmonic mean of 9.25."]}, "run_times": {"this_property": ["r²SCAN single point with band energies, 2 runs (8 atoms, 288 k-points): 12 s (bands at 60 k-points) and 16 s (bands at 153 k-points) on 4 vCPUs (Intel Xeon).", "r²SCAN single point with band energies, 5 runs (8 atoms, 288 k-points): from 12 s (bands at 338 k-points) to 20 s (bands at 918 k-points) on 16 vCPUs (Intel Xeon), summing to 76 s.", "BoltzTraP2, band interpolation and Boltzmann transport, 4 runs (8 atoms, 7 bands): from 4 s (60 irreducible k-points) to 9 s (918 irreducible k-points) on 4 vCPUs (AMD EPYC), summing to 21 s.", "Together these used 24 vCPU-minutes."]}}